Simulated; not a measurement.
{"formula": "Bi3AsS6", "space_group": "Cmc2_1", "property": "Raman spectrum", "method": {"name": "harmonic modes at Γ, from force constants by displacements in r²SCAN+rVV10, and Born charges and Raman tensors by perturbation theory in r²SCAN, with Placzek's formula for a powder's areas at 532 nm and 300 K, off resonance", "program": "The DFT code, with our own scripts for the modes, their symmetries and their areas", "known_error": "In our tests on 40 insulators, half of 110 measured Raman lines were met within 1.4%, and nine in ten within 7%; the line of largest area was the one that is measured strongest in 8 of 10 crystals (whose spectra we took from memory), and no efficiency was set against a measured one."}, "notes": ["Strongest means of largest area. Widths aren't calculated, and a narrow line may stand taller.", "Only a few kinds of bond are examined in naming a mode's motion, so it may also stretch others.", "The vibrations are calculated without spin–orbit coupling, which can shift them with such heavy atoms.", "Stability away from Γ wasn't calculated.", "The remaining notes are on the crystal's structure and ground state.", "Without spin–orbit coupling, the gap in r²SCAN+rVV10 of a compound of Pb, Bi or Po can be far wider than the real one, as it is in PbTe and Bi₂Te₃.", "With spin–orbit coupling a gap in r²SCAN+rVV10 is usually too narrow, so it needn't be nearer the real one than the gap without."], "caution": "Some of these results are doubtful; see the notes after them.", "values": {"lines_allowed_by_symmetry": 57, "strongest_line_cm-1": 81, "strongest_line_percent_of_area": 14, "strongest_line_efficiency_1e-9_per_cm_per_sr": 13000, "total_efficiency_1e-9_per_cm_per_sr": 95000, "lines": [{"frequency_cm-1": 11, "symmetry": "A2", "area_percent_of_strongest": null, "kinetic_energy_and_motion": "Bi 60%, S 23%, As 17%"}, {"frequency_cm-1": 23, "symmetry": "A2", "area_percent_of_strongest": null, "kinetic_energy_and_motion": "Bi 76%, As 15%"}, {"frequency_cm-1": 34, "symmetry": "B2", "area_percent_of_strongest": null, "kinetic_energy_and_motion": "Bi 82%"}, {"frequency_cm-1": 38, "symmetry": "A1", "area_percent_of_strongest": null, "kinetic_energy_and_motion": "Bi 91%"}, {"frequency_cm-1": 40, "symmetry": "B1", "area_percent_of_strongest": null, "kinetic_energy_and_motion": "Bi 89%"}, {"frequency_cm-1": 45, "symmetry": "B1", "area_percent_of_strongest": null, "kinetic_energy_and_motion": "Bi 71%, As 19%"}, {"frequency_cm-1": 48, "symmetry": "A1", "area_percent_of_strongest": null, "kinetic_energy_and_motion": "Bi 94%"}, {"frequency_cm-1": 48, "symmetry": "A2", "area_percent_of_strongest": null, "kinetic_energy_and_motion": "Bi 76%, S 19%"}, {"frequency_cm-1": 51, "symmetry": "B2", "area_percent_of_strongest": 95, "kinetic_energy_and_motion": "Bi 91%"}, {"frequency_cm-1": 61, "symmetry": "A2", "area_percent_of_strongest": 5, "kinetic_energy_and_motion": "Bi 92%"}, {"frequency_cm-1": 64, "symmetry": "A1", "area_percent_of_strongest": 59, "kinetic_energy_and_motion": "Bi 73%, As 19%"}, {"frequency_cm-1": 67, "symmetry": "B2", "area_percent_of_strongest": 6, "kinetic_energy_and_motion": "Bi 38%, As 32%, S 31%"}, {"frequency_cm-1": 75, "symmetry": "B2", "area_percent_of_strongest": 8, "kinetic_energy_and_motion": "Bi 75%"}, {"frequency_cm-1": 80, "symmetry": "B1", "area_percent_of_strongest": 14, "kinetic_energy_and_motion": "S 42%, Bi 32%, As 27%"}, {"frequency_cm-1": 81, "symmetry": "A1", "area_percent_of_strongest": 100, "kinetic_energy_and_motion": "S 56%, As 29%"}, {"frequency_cm-1": 87, "symmetry": "A2", "area_percent_of_strongest": "<1", "kinetic_energy_and_motion": "Bi 70%, As 16%"}, {"frequency_cm-1": 99, "symmetry": "A1", "area_percent_of_strongest": 11, "kinetic_energy_and_motion": "Bi 59%, S 32%"}, {"frequency_cm-1": 100, "symmetry": "B1", "area_percent_of_strongest": 8, "kinetic_energy_and_motion": "S 52%, Bi 48%"}, {"frequency_cm-1": 103, "symmetry": "B2", "area_percent_of_strongest": 8, "kinetic_energy_and_motion": "Bi 56%, As 26%, S 17%"}, {"frequency_cm-1": 107, "symmetry": "B1", "area_percent_of_strongest": 7, "kinetic_energy_and_motion": "Bi 57%, S 37%"}, {"frequency_cm-1": 114, "symmetry": "A2", "area_percent_of_strongest": "<1", "kinetic_energy_and_motion": "S 81%"}, {"frequency_cm-1": 117, "symmetry": "B2", "area_percent_of_strongest": 21, "kinetic_energy_and_motion": "S 50%, Bi 36%"}, {"frequency_cm-1": 118, "symmetry": "A1", "area_percent_of_strongest": 8, "kinetic_energy_and_motion": "S 45%, As 32%, Bi 23%"}, {"frequency_cm-1": 124, "symmetry": "B1", "area_percent_of_strongest": 13, "kinetic_energy_and_motion": "S 78%, Bi 22%"}, {"frequency_cm-1": 131, "symmetry": "A1", "area_percent_of_strongest": 65, "kinetic_energy_and_motion": "S 68%, Bi 17%"}, {"frequency_cm-1": 131, "symmetry": "A2", "area_percent_of_strongest": "<1", "kinetic_energy_and_motion": "S 98%"}, {"frequency_cm-1": 136, "symmetry": "A1", "area_percent_of_strongest": 31, "kinetic_energy_and_motion": "S 45%, Bi 39%, As 16%"}, {"frequency_cm-1": 141, "symmetry": "B2", "area_percent_of_strongest": 22, "kinetic_energy_and_motion": "S 64%, Bi 25%"}, {"frequency_cm-1": 147, "symmetry": "B2", "area_percent_of_strongest": 37, "kinetic_energy_and_motion": "S 92%"}, {"frequency_cm-1": 148, "symmetry": "A2", "area_percent_of_strongest": "<1", "kinetic_energy_and_motion": "S 96%"}, {"frequency_cm-1": 152, "symmetry": "B1", "area_percent_of_strongest": 5, "kinetic_energy_and_motion": "S 96%"}, {"frequency_cm-1": 163, "symmetry": "B1", "area_percent_of_strongest": 5, "kinetic_energy_and_motion": "S 97%"}, {"frequency_cm-1": 174, "symmetry": "B2", "area_percent_of_strongest": 4, "kinetic_energy_and_motion": "S 91%"}, {"frequency_cm-1": 180, "symmetry": "A1", "area_percent_of_strongest": 3, "kinetic_energy_and_motion": "S 83%, As 16%"}, {"frequency_cm-1": 188, "symmetry": "A2", "area_percent_of_strongest": 3, "kinetic_energy_and_motion": "S 91%"}, {"frequency_cm-1": 191, "symmetry": "A1", "area_percent_of_strongest": 4, "kinetic_energy_and_motion": "S 94%"}, {"frequency_cm-1": 193, "symmetry": "B1", "area_percent_of_strongest": 6, "kinetic_energy_and_motion": "S 98%"}, {"frequency_cm-1": 203, "symmetry": "A1", "area_percent_of_strongest": 6, "kinetic_energy_and_motion": "S 95%"}, {"frequency_cm-1": 205, "symmetry": "A2", "area_percent_of_strongest": 2, "kinetic_energy_and_motion": "S 97%"}, {"frequency_cm-1": 206, "symmetry": "B2", "area_percent_of_strongest": 5, "kinetic_energy_and_motion": "S 72%, As 21%"}, {"frequency_cm-1": 208, "symmetry": "B2", "area_percent_of_strongest": 17, "kinetic_energy_and_motion": "S 93%"}, {"frequency_cm-1": 215, "symmetry": "B2", "area_percent_of_strongest": 9, "kinetic_energy_and_motion": "S 84%, As 15%; stretches As–S"}, {"frequency_cm-1": 223, "symmetry": "A1", "area_percent_of_strongest": 72, "kinetic_energy_and_motion": "S 89%"}, {"frequency_cm-1": 228, "symmetry": "B1", "area_percent_of_strongest": 5, "kinetic_energy_and_motion": "S 97%"}, {"frequency_cm-1": 231, "symmetry": "A2", "area_percent_of_strongest": "<1", "kinetic_energy_and_motion": "S 96%"}, {"frequency_cm-1": 244, "symmetry": "A1", "area_percent_of_strongest": 13, "kinetic_energy_and_motion": "S 88%"}, {"frequency_cm-1": 247, "symmetry": "A1", "area_percent_of_strongest": 5, "kinetic_energy_and_motion": "S 89%"}, {"frequency_cm-1": 262, "symmetry": "B1", "area_percent_of_strongest": 2, "kinetic_energy_and_motion": "S 86%"}, {"frequency_cm-1": 267, "symmetry": "A2", "area_percent_of_strongest": 4, "kinetic_energy_and_motion": "S 97%"}, {"frequency_cm-1": 267, "symmetry": "B2", "area_percent_of_strongest": 3, "kinetic_energy_and_motion": "S 94%"}, {"frequency_cm-1": 273, "symmetry": "B2", "area_percent_of_strongest": "<1", "kinetic_energy_and_motion": "S 93%"}, {"frequency_cm-1": 288, "symmetry": "A1", "area_percent_of_strongest": 13, "kinetic_energy_and_motion": "S 96%"}, {"frequency_cm-1": 289, "symmetry": "B2", "area_percent_of_strongest": 2, "kinetic_energy_and_motion": "S 97%"}, {"frequency_cm-1": 310, "symmetry": "B1", "area_percent_of_strongest": 4, "kinetic_energy_and_motion": "S 78%, As 21%; stretches As–S"}, {"frequency_cm-1": 317, "symmetry": "A2", "area_percent_of_strongest": "<1", "kinetic_energy_and_motion": "S 74%, As 25%; stretches As–S"}, {"frequency_cm-1": 350, "symmetry": "A1", "area_percent_of_strongest": 11, "kinetic_energy_and_motion": "S 80%, As 20%; stretches As–S"}, {"frequency_cm-1": 350, "symmetry": "B2", "area_percent_of_strongest": 3, "kinetic_energy_and_motion": "S 82%, As 18%; stretches As–S"}], "optical_modes_by_where_symmetry_allows_them": {"Raman": "13A2", "Raman and infrared": "16A1 + 12B1 + 16B2"}, "mean_electronic_permittivity": 11.45}, "structure": {"cell": {"a": 10.864, "b": 13.618, "c": 6.904}, "sites": [["Bi", "4a", 0, 0.1069, 0], ["Bi", "8b", 0.192, 0.3888, 0.025], ["As", "4a", 0, 0.3324, 0.5966], ["S", "4a", 0, 0.2688, 0.2079], ["S", "4a", 0, 0.4721, 0.8176], ["S", "8b", 0.1556, 0.2451, 0.7356], ["S", "8b", 0.169, 0.0266, 0.2393]], "relaxed_in": "r²SCAN+rVV10", "starting_structure": "a calculated one from the Alexandria database"}, "ground_state": {"method": "r²SCAN+rVV10", "program": "dft", "energy_above_hull_meV_per_atom": 89, "magnetic_order": "none"}, "notes_on_the_results": {"notes": ["Its lines under 50 cm⁻¹ aren't counted among the strongest, in the shares or in the efficiencies. They lie close to the laser's own line, and their areas go nearly as the inverse square of an unsure frequency. As calculated, and in percent of the strongest line above 50 cm⁻¹, those areas are 3 at 11, under 1 at 23, 49 at 34, 5 at 38, 14 at 40, 3 at 45, 94 at 48 and 2 at 48 cm⁻¹.", "The line at 51 cm⁻¹ is 95% as strong as the strongest, so a small error could make them change places.", "In the vibration at 81 cm⁻¹, with the largest move of an atom taken as 0.1 Å, the first-order changes of length include −0.09 to +0.09 Å for Bi–S (2.63 to 3.15 Å long, and changing most at 3.15).", "For the three strongest lines above 50 cm⁻¹, the sites with at least 15% of the kinetic energy are: As (29%), S3 (28%) and S4 (24%) in the A1 line at 81 cm⁻¹; Bi2 (56%) and Bi1 (35%) in the B2 line at 51 cm⁻¹; S2 (33%), S4 (25%) and S1 (19%) in the A1 line at 223 cm⁻¹. An element's sites are numbered in the structure's order.", "With a least direct gap of only 1.70 eV in r²SCAN+rVV10, the Raman strengths are rough, and in our test a gap of 1.2 eV gave ZnO the wrong strongest line. They grow fast as a gap narrows, so any error in the gap shows in them, and a laser of 2.33 eV that is near the real gap, or above it, gives other strengths, by resonance.", "The lowest frequency is too near zero to tell whether the crystal would distort, since for such a vibration a real one under 20 cm⁻¹ can't be told from an imaginary one.", "Polar modes are given at their transverse frequencies, with only the Raman area that is scattered within about 15 cm⁻¹ of those. Their longitudinal and oblique waves scatter at other frequencies, up to 359 cm⁻¹, and are left out of the lines, the total and the shares."]}, "run_times": {"this_property": ["r²SCAN+rVV10 finite-difference Γ-point phonons with their ground state (20 atoms, 36 k-points): 6.8 min on 16 vCPUs (Intel Xeon).", "r²SCAN DFPT permittivity and Born charges with their ground state (20 atoms, 36 k-points, further k-points of its own for the field's response): 1.9 min on 16 vCPUs (Intel Xeon).", "r²SCAN DFPT Raman tensors and χ⁽²⁾ with their ground state (20 atoms, 36 k-points, 96-point k-mesh for the density and further k-points of its own for the field's response): 14 min on 16 vCPUs (Intel Xeon).", "Together these used 6.2 vCPU-hours."]}}